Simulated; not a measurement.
{"formula": "C14H12CoN4", "space_group": "C2/c", "property": "effective masses", "method": {"name": "r²SCAN+rVV10 without spin–orbit coupling or phonons, as the bare bands' conductivity masses, averaged over each edge's carriers at 300 K", "program": "The DFT code and BoltzTraP2 26.3.1", "known_error": "We have no test on magnets or on bands as narrow as its electrons', whose masses depend strongly on the functional, and whose real carriers often hop as small polarons."}, "notes": ["A carrier's mass is the harmonic mean over directions.", "The distance to the next band is the least at one k-point, among the states within 0.1 eV of the edge.", "The moments are held in their order, which a real crystal may have lost at 300 K. Another order, even of nearly the same energy, can halve or double a heavy mass.", "Values are capped at 50 mₑ. A heavier mass is only rough, and the interpolation's noise can make it far too light.", "Coordinates of k are in the reciprocal axes of the conventional cell.", "The remaining notes are on the crystal's structure and ground state.", "Without a U, the gap in r²SCAN+rVV10 of a compound with moments on an open d shell can be several times too narrow.", "r²SCAN+rVV10 can choose the wrong magnetic order, or give one to a crystal that really has none."], "caution": "Some of these results are doubtful; see the notes after them.", "structure": {"cell": {"a": 24.757, "b": 7.511, "c": 7.214, "beta": 89.92}, "sites": [["Co", "4e", 0, 0.0314, 0.25], ["C", "8f", 0.0979, 0.2229, 0.1268], ["C", "8f", 0.1037, 0.1341, 0.8384], ["C", "8f", 0.1348, 0.2083, 0.9803], ["C", "8f", 0.1981, 0.3306, 0.647], ["C", "8f", 0.1933, 0.2338, 0.9851], ["C", "8f", 0.2237, 0.2877, 0.8298], ["C", "8f", 0.2207, 0.1968, 0.1505], ["N", "8f", 0.0495, 0.1566, 0.0779], ["N", "8f", 0.0535, 0.1002, 0.8982], ["H", "8f", 0.1042, 0.2727, 0.2657], ["H", "8f", 0.1154, 0.0988, 0.6993], ["H", "8f", 0.1604, 0.4048, 0.664], ["H", "8f", 0.1884, 0.2086, 0.5708], ["H", "8f", 0.1974, 0.1493, 0.2683], ["H", "8f", 0.2253, 0.4089, 0.5606]], "relaxed_in": "r²SCAN+rVV10", "starting_structure": "a measured one from the Crystallography Open Database"}, "values": {"electron_mass_mₑ": "over 50", "electron_masses_by_direction_mₑ": {"along c": 47, "along a": "over 50", "along b": "over 50"}, "electron_density_of_states_mass_mₑ": 17, "effective_density_of_conduction_states_at_300_K_per_cm3": 1.7e+21, "conduction_bottom_at": "Γ", "distance_to_the_next_conduction_band_of_its_spin_eV": 0.14, "hole_mass_mₑ": 2.1, "hole_masses_by_direction_mₑ": {"at 3° from a": 0.87, "at 3° from the normal to the ab plane": 6.3, "along b": 7.7}, "hole_density_of_states_mass_mₑ": 2.8, "effective_density_of_valence_states_at_300_K_per_cm3": 1.2e+20, "valence_top_at": "zone-boundary point k = (0, 0, 0.5)", "distance_to_the_next_valence_band_of_its_spin_eV": 0.18}, "ground_state": {"method": "r²SCAN+rVV10", "program": "dft", "energy_above_hull_meV_per_atom": 210, "magnetic_order": "antiferromagnetic"}, "notes_on_the_results": {"notes": ["Electrons, whose edge lies at Γ: 47.3 mₑ along c, 580 along a and 2000 along b, with a harmonic mean of 130. Their density-of-states mass, with all bands and valleys, is 16.7 mₑ. At the edge's own wavevector, the next band of its spin lies 0.17 eV higher. Among the states within 0.1 eV of the edge, that vertical distance falls to about 0.14 eV.", "The gap of these bands, 2.01 eV, is well under HSE06's, 3.76, but HSE06 can overstate the gaps of such compounds, so either may be the nearer.", "The remaining notes are on the crystal's structure and ground state.", "The crystal's relaxation moved far from the starting structure.", "Its volume ends 12% smaller and its cell's b ends 14% shorter than in the measured structure from which it began, which is beyond the usual error."]}, "run_times": {"this_property": ["r²SCAN+rVV10 single point with band energies, 5 runs (62 atoms, 60 k-points, spin-polarised): from 75 s (bands at 31 k-points) to 5.8 min (bands at 320 k-points) on 16 vCPUs (AMD EPYC), summing to 21 min.", "BoltzTraP2, band interpolation and Boltzmann transport (62 atoms, 12 bands, 452 irreducible k-points): 4 s on 4 vCPUs (Intel Xeon).", "Together these used 5.5 vCPU-hours."]}}